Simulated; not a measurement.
{"formula": "Sr2Ca3Zn2", "space_group": "C2/m", "property": "orbital make-up of the electronic states", "method": {"name": "r²SCAN, with Löwdin's projections of the states", "program": "our DFT code", "known_error": "In our tests on 61 crystals, our DFT code and VASP agreed within 0.05 eV on a centre and 1 point on a share nine times in ten, but another choice of orbitals often changes a share by 10 to 60% of itself, and typically moves a centre by 0.1 eV, or by 0.3 for an early metal's d and 0.7 for a metal's p."}, "notes": ["Our DFT code projects the states on free atoms' orbitals, made orthogonal by Löwdin's method, and our own script averages over energy, so counts and shares are approximate.", "The remaining notes are on the crystal's structure and ground state.", "r²SCAN can give a metal moments that are too large, or that the real one lacks, and can choose the wrong order."], "caution": "Some of these results are doubtful; see the notes after them.", "values": {"filled_shells": null, "shares_at_the_fermi_level_percent": null}, "structure": {"cell": {"a": 13.312, "b": 4.32, "c": 9.837, "beta": 115.29}, "sites": [["Sr", "4i", 0.3416, 0, 0.1963], ["Ca", "2a", 0, 0, 0], ["Ca", "4i", 0.1255, 0, 0.4338], ["Zn", "4i", 0.3381, 0, 0.7751]], "relaxed_in": "r²SCAN", "starting_structure": "a calculated one from the Alexandria database"}, "ground_state": {"method": "r²SCAN", "program": "our DFT code", "energy_above_hull_meV_per_atom": 31, "magnetic_order": "ferromagnetic", "kind_of_order_is_decided_in_this_method": false}, "notes_on_the_results": {"notes": ["A run for this analysis departs from the ground state's: a moment differs by 0.26 μB. So one of the two isn't converged, or they are in different states. For that reason its figures, which follow, don't count as the crystal's values. Filled states per atom, of the shells that this analysis covers, with their centre, and in brackets their mean energies around the 10% and the 90% mark: Zn 3d, 10.0 electrons at −7.24 eV (−7.28 to −7.19). Energies are from the Fermi level, and states are counted down to −17 eV. A shell may have gaps between its marks, and a little weight in a distant band can pull either one far out.", "A run for this analysis departs from the ground state's: a moment differs by 0.26 μB. So one of the two isn't converged, or they are in different states. For that reason its figures, which follow, don't count as the crystal's values. States at the Fermi level, per eV and per atom of each element: Sr 4d 0.798, Ca 3d 0.510 and Zn 3d 0.003. So the states there are 31% Sr 4d, 30% Ca 3d and 39% in other orbitals. The d shells of Sr and Ca are wide enough to take in part of their neighbours' states, so their shares can be too high. All the states, of both spins, per eV and atom: 0.732 at the Fermi level. Below it they average 0.902 over 0.3 eV and 0.614 over 1.5 eV, and above it 1.294 and 1.128. Within 1.5 eV of the Fermi level, and averaged over about 0.1 eV, that density is highest (1.39) at +0.30 eV. It is lowest (0.39) at −1.15 eV."]}, "run_times": {"this_property": ["Our DFT code, r²SCAN single point with density of states, 8 runs (7 atoms, 17×17×17 k-mesh for the density of states, spin-polarised): from 8.4 min (9×9×9 k-mesh) to 21 min (14×14×14 k-mesh) on 16 vCPUs, summing to 1.8 h.", "Of these, the runs added for the analysis of the shells (methods run: r²SCAN) used 13 vCPU-hours.", "Of these, the runs added for the analysis of the Fermi level (methods run: r²SCAN) used 16 vCPU-hours.", "A calculation may also rest on runs that weren't added for it."]}}